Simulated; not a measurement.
{"formula": "Nd2RhSi3", "space_group": "P6/mmm", "property": "optical response and colour of a metal", "method": {"name": "r²SCAN", "program": "our DFT code", "known_error": "In our tests on 21 metals, its reflectance near 633 nm missed the measured one by 4 percentage points in the median, but by 19 to 28 in copper, TiN and AuAl₂, and in an earlier test by 38 in VN."}, "notes": ["The spectrum is that of independent particles, without local fields or spin–orbit coupling. The free electrons' damping isn't calculated, but taken as 0.1 eV. The transitions between bands are smeared by 0.1 eV, and their lifetimes, which would smooth peaks and dips, are left out.", "A reflectance is a flat surface's at normal incidence, and the colour is that of its mirror reflection in daylight. They and ε are means over polarisations. The film is free-standing and has that mean ε, and the sunlight is AM1.5G. The sphere is far smaller than the wavelength, and a value for a range is a mean over photon energy. The dip is the lowest clear local minimum from 390 to 750 nm, and its place is only rough.", "The 4f electrons of Nd are held in the core, so every transition from or to them is missing.", "The lowest plasmon is taken as the first energy at which ε₁ rises through zero with an ε₂ under 2, or under 5 if that zero is sharp. The strongest peak of energy loss can lie far higher. Over 8 eV ε₁ often grazes zero, so the plasmon can be many eV wide, and another zero could have counted. Its energy hasn't been tested against measurement.", "The remaining notes are on the crystal's structure and ground state.", "Nd is calculated as trivalent, with its 4f electrons held in the core, so their moment and levels are left out. Its PAW file is pslibrary's, regenerated with an added f projector that was set by agreement with VASP."], "structure": {"cell": {"a": 8.221, "c": 4.237}, "sites": [["Nd", "1a", 0, 0, 0], ["Nd", "3f", 0.5, 0, 0], ["Rh", "2d", "1/3", "2/3", 0.5], ["Si", "6m", 0.1673, 0.3346, 0.5]], "relaxed_in": "r²SCAN", "starting_structure": "a calculated one from the Materials Project"}, "values": {"unscreened_plasma_energy_of_free_electrons_eV": 3.09, "polarisation_of_plasmon_and_onset": "none, as they are those of the mean ε", "lowest_plasmon_eV": 15.04, "interband_onset_eV": null, "reflectance_percent": {"450 nm": 42, "550 nm": 46, "633 nm": 49, "650 nm": 49}, "permittivity_at_633_nm": {"ε1": 2.3, "ε2": 17}, "dip_in_reflectance": {"wavelength_nm": 410, "reflectance_percent": 41}, "interband_ε2": {"0.5 eV": 44, "0.75 eV": 25, "1 eV": 23, "1.25 eV": 17, "1.5 eV": 17, "2 eV": 17, "3 eV": 12, "5 eV": 9.6}, "colour_CIELAB": {"L*": 73, "a*": 2, "b*": 4, "C*": 5}, "sunlight_absorbed_by_an_opaque_piece_percent": 50, "daylight_through_a_10_nm_film_percent": 30, "width_of_hyperbolic_range_eV": 0.0, "absorption_of_a_small_sphere_in_water_um2_per_um3": {"400 to 700 nm": 15, "700 to 1350 nm": 6.5}, "mean_interband_ε2_from_800_to_2500_nm": 23}, "ground_state": {"method": "r²SCAN", "program": "our DFT code", "energy_above_hull_meV_per_atom": 0, "magnetic_order_without_4f_moments": "none"}, "notes_on_the_results": {"notes": ["The mean ε₁ first rises through zero at 0.93 eV, but with an ε₂ of 25 that is too damped to count as a plasmon. The lowest zero that is sharp, or has little loss, is the plasmon at 15.04 eV.", "The mean ε₂ of the transitions between bands is already over 1 at 0.3 eV, the lowest energy that is looked at, so no onset is given. A clear window, in which it stays under 1 just above the plasmon, is looked for only where the plasmon lies under 5 eV.", "At 633 nm, by axis, ε is 0.26 + 21i across c and 6.3 + 11i along c. Depending on the polarisation, it reflects 54% across c and 38% along c, a contrast of 16 points.", "The absorption of a small sphere of it in water has no strong, clear peak between 0.5 and 5 eV, but rises to 47 μm² per μm³ by 5 eV. The sphere's plasmon needs ε₁ near −3.5 and a small ε₂.", "From 3.69 eV to 5.64 eV, ε₁ is negative for one polarisation and positive for another, and that is the widest of several such stretches. But to count as hyperbolic it has to be larger in size than ε₂ in both, and no such range is 0.05 eV wide. Within that stretch it comes nearest at 4.44 eV, where ε is −2.3 + 11i across c and 2.1 + 9.6i along c.", "The remaining notes are on the crystal's structure and ground state.", "The crystal's relaxation began in space group P6_3/mmc with 24 atoms in the primitive cell, and ended within 0.03 Å of the higher symmetry of space group P6/mmm."]}, "run_times": {"this_property": ["Our DFT code, r²SCAN single point with independent-particle optics (12 atoms, 270 k-points, 101 empty bands): 33 min on 4 vCPUs (AMD EPYC)."]}}